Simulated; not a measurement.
{"formula": "LaAu2ZnGa2", "space_group": "P-3m1", "property": "Bader charges", "method": {"name": "r²SCAN, with Bader's analysis of the density", "program": "our DFT code", "known_error": "In our tests on over 100 crystals, our DFT code's and VASP's mean charges of an element differed by 0.01 e in the median, and by about 0.3 e at most, in perchlorates, where our DFT code's match a calculation with all the electrons."}, "notes": ["A Bader charge is not an oxidation state: in a salt it's usually smaller, and in an alloy it also counts how the atoms share the space.", "Our own script averages the atoms' charges, and gives any maximum of the density on a bond between two like atoms of a non-metal or metalloid to those atoms.", "Electrons between the atoms, as in an electride, count as an atom's unless the density has a maximum there.", "The values leave out spin–orbit coupling."], "values": {"mean_charges_e": {"La": 1.56, "Au": -1.09, "Zn": 0.43, "Ga": 0.1}, "mean_basin_volumes_Å3": {"La": 23.1, "Au": 24.4, "Zn": 13.5, "Ga": 17.4}}, "structure": {"cell": {"a": 4.396, "c": 7.18}, "sites": [["La", "1a", 0, 0, 0], ["Au", "2d", "1/3", "2/3", 0.3273], ["Zn", "1b", 0, 0, 0.5], ["Ga", "2d", "1/3", "2/3", 0.7229]], "relaxed_in": "r²SCAN", "starting_structure": "a calculated one from the Alexandria database"}, "ground_state": {"method": "r²SCAN", "program": "our DFT code", "energy_above_hull_meV_per_atom": 92, "magnetic_order": "none"}, "run_times": {"this_property": ["Our DFT code, r²SCAN single point with Bader charges (6 atoms, 847 k-points): 21 s on 4 vCPUs (AMD EPYC)."]}}